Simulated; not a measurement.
{"formula": "Cu2AuZn2", "space_group": "P4/mbm", "property": "Bader charges", "method": {"name": "r²SCAN, with Bader's analysis of the density", "program": "our DFT code", "known_error": "In our tests on over 100 crystals, our DFT code's and VASP's mean charges of an element differed by 0.01 e in the median, and by about 0.3 e at most, in perchlorates, where our DFT code's match a calculation with all the electrons."}, "notes": ["A Bader charge is not an oxidation state: in a salt it's usually smaller, and in an alloy it also counts how the atoms share the space.", "Our own script averages the atoms' charges, and gives any maximum of the density on a bond between two like atoms of a non-metal or metalloid to those atoms.", "Electrons between the atoms, as in an electride, count as an atom's unless the density has a maximum there.", "The values leave out spin–orbit coupling."], "structure": {"cell": {"a": 6.98, "c": 2.799}, "sites": [["Cu", "4g", 0.126, 0.626, 0], ["Au", "2a", 0, 0, 0], ["Zn", "4h", 0.3303, 0.8303, 0.5]], "relaxed_in": "r²SCAN", "starting_structure": "a calculated one from the Alexandria database"}, "values": {"mean_charges_e": {"Cu": -0.12, "Au": -0.45, "Zn": 0.35}, "mean_basin_volumes_Å3": {"Cu": 12.4, "Au": 19.6, "Zn": 11.9}}, "ground_state": {"method": "r²SCAN", "program": "our DFT code", "energy_above_hull_meV_per_atom": 67, "magnetic_order": "none"}, "notes_on_the_results": {"notes": ["The remaining notes are on the crystal's structure and ground state.", "Another structure of this formula, one from Alexandria in space group C2/m, lies 57 meV per atom below the crystal."]}, "run_times": {"this_property": ["Our DFT code, r²SCAN single point with Bader charges (10 atoms, 600 k-points): 41 s on 4 vCPUs (Intel Xeon)."]}}